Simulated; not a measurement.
{"formula": "C2H7N7", "space_group": "Pnma", "property": "spin–orbit splittings at the band edges", "method": {"name": "r²SCAN with spin–orbit coupling", "program": "dft", "known_error": "In our tests on 11 semiconductors with no atom heavier than tellurium, r²SCAN's split-off energies were typically 5% under the measured ones (in Carrier and Wei, arXiv:cond-mat/0403409), while its gaps are usually too narrow, and its spin splittings have had only one test against measurement (Sakano et al., arXiv:1205.3005)."}, "notes": ["The bands, and so the gap, were made self-consistent with spin–orbit coupling, with no atom moved.", "The crystal has an inversion, which with time reversal keeps every level twofold, so no band's spins are split.", "Coordinates of k are in the reciprocal axes of the conventional cell.", "The remaining notes are on the crystal's structure and ground state.", "In a crystal of molecules, the gap in r²SCAN+rVV10 was typically 35 to 45% narrower than by G₀W₀ in our tests."], "values": {"r²SCAN_gap_without_the_coupling_eV": 5.19, "r²SCAN_gap_with_the_coupling_eV": 5.19, "valence_top_at": "zone-boundary point k = (0, 0, 0.5)", "conduction_bottom_at": "zone-boundary point k = (0, 0, 0.5)", "valence_spin_splitting_meV": 0, "valence_spin_splitting_coefficient_α_eV_Å": 0, "conduction_spin_splitting_meV": 0, "conduction_spin_splitting_coefficient_α_eV_Å": 0}, "structure": {"cell": {"a": 13.314, "b": 6.168, "c": 7.444}, "sites": [["C", "4c", 0.0141, 0.25, 0.1562], ["C", "4c", 0.0879, 0.25, 0.3066], ["H", "4c", 0.0514, 0.25, 0.0263], ["H", "4c", 0.1021, 0.25, 0.5791], ["H", "4c", 0.2077, 0.25, 0.1401], ["H", "4c", 0.2359, 0.25, 0.3731], ["H", "4c", 0.4783, 0.25, 0.0039], ["H", "8d", 0.0338, 0.6068, 0.8344], ["N", "4c", 0.0539, 0.25, 0.4722], ["N", "4c", 0.1846, 0.25, 0.2711], ["N", "4c", 0.2186, 0.25, 0.7319], ["N", "4c", 0.2542, 0.25, 0.8966], ["N", "4c", 0.2954, 0.25, 0.62], ["N", "4c", 0.3527, 0.25, 0.8862], ["N", "4c", 0.3786, 0.25, 0.7152]], "relaxed_in": "r²SCAN+rVV10", "starting_structure": "a measured one from the Crystallography Open Database"}, "ground_state": {"method": "r²SCAN+rVV10", "program": "dft", "energy_above_hull_meV_per_atom": 190, "magnetic_order": "none"}, "notes_on_the_results": {"notes": ["Without the coupling, neither edge is a threefold level that lies clear of the other bands, so no split-off energy is given.", "The remaining notes are on the crystal's structure and ground state.", "Its volume ends 9% smaller and its cell's b ends 7% shorter than in the measured structure from which it began. The calculation leaves out thermal and zero-point expansion."]}, "run_times": {"this_property": ["r²SCAN single point (64 atoms, 18 k-points): 27 s on 4 vCPUs (Intel Xeon).", "r²SCAN single point (64 atoms, 64 k-points): 11 s on 16 vCPUs (AMD EPYC).", "r²SCAN single point with band energies, 3 runs (64 atoms, 18 k-points): from 6 s (bands at 7 k-points) to 17 s (bands at 48 k-points) on 16 vCPUs (AMD EPYC), summing to 34 s.", "r²SCAN+SOC single point with band energies (64 atoms, 18 k-points, with a search for the band edges over many further k-points): 26 s on 16 vCPUs (AMD EPYC).", "Together these used 21 vCPU-minutes."]}}